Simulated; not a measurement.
{"formula": "BeTe", "space_group": "F-43m", "property": "an insulator's quasiparticle gap, as photoemission measures it", "method": {"name": "G₀W₀, starting from the crystal as relaxed in r²SCAN", "program": "dft", "settings": {"start": "r²SCAN"}, "as_run": ["G₀W₀ from r²SCAN, by the DFT code, on the structure that r²SCAN relaxed in the DFT code, with the screening's full dependence on frequency and without spin–orbit coupling or phonons."], "by_quantity": ["band gap, least direct gap: G₀W₀ from r²SCAN"], "in_general": "One step of many-body perturbation theory corrects a starting functional's band edges for screened exchange and correlation. Excitons, phonons and spin–orbit coupling, which usually lower absorption edges, are left out. Started from r²SCAN it averaged 0.1 eV above 24 simple solids' measured gaps, and started from HSE06 0.3, scattering by 0.2. From r²SCAN, shallow filled d levels left gaps too narrow, by 1.4 eV in CuCl and 0.5 in ZnO, probably partly because our basis is incomplete. The DFT code calculates the quasiparticle levels. Our own scripts extrapolate them in plane waves and k-points, interpolate the corrections onto the crystal's denser bands, and for heavy atoms may estimate spin–orbit coupling from its effect in r²SCAN."}, "notes": ["G₀W₀ from r²SCAN, by the DFT code, on the structure that r²SCAN relaxed in the DFT code, with the screening's full dependence on frequency and without spin–orbit coupling or phonons."], "structure": {"cell": {"a": 5.658}, "sites": [["Be", "4a", 0, 0, 0], ["Te", "4c", 0.25, 0.25, 0.25]], "relaxed_in": "r²SCAN", "starting_structure": "a calculated one from the Materials Project"}, "values": {"band_gap_by_G₀W₀_from_r²SCAN_in_eV": 3.26, "least_direct_gap_by_G₀W₀_from_r²SCAN_in_eV": 5.07, "excess_of_the_least_direct_gap_over_the_band_gap_by_G₀W₀_from_r²SCAN_in_eV": 1.82}, "notes_on_the_results": {"notes": ["Band gap by G₀W₀: 3.26 eV, indirect, from Γ to X. The least direct gap is 5.07 eV, at Γ.", "In r²SCAN, G₀W₀'s two edge states lie 2.38 eV apart. With bare exact exchange in place of r²SCAN's exchange and correlation they would lie 7.7 eV apart, so screening takes back 4.4 eV. The quasiparticles' weights Z are 0.80 at the top and 0.81 at the bottom.", "Convergence: 128 k-points, with the screening and the empty bands cut off at 100 eV, give an unconverged 2.97 eV. Extrapolating the mesh, from 64 and 128 points, changes that by +0.06 eV. Extrapolating the basis, by runs with harder PAW files and cutoffs of up to 600 eV on a coarser mesh, changes it by +0.23 eV. The numerical error is about ±0.07 eV, mostly from the k-mesh.", "Spin–orbit coupling narrows r²SCAN's gap by 0.29 eV, and with its effect on each edge G₀W₀ would give about 2.97 eV."], "on_the_method": {"caveats": ["The numerical error is about ±0.07 eV, mostly from the k-mesh."], "uncertainty_of_the_calculation": {"band gap": "0.07 eV"}}}, "run_times": {"this_calculation": ["G₀W₀@r²SCAN quasiparticle energies with their ground state, 6 runs (2 atoms): from 2 s (2×2×2 k-mesh, 112 bands, 100 eV screening cutoff) to 4.5 min (2×2×2 k-mesh, 1,521 bands, 600 eV screening cutoff) on 4 vCPUs (Intel Xeon), summing to 6.1 min.", "r²SCAN single point with band energies (2 atoms, 6×6×6 k-mesh, bands at 9 k-points): 1 s on 4 vCPUs (Intel Xeon).", "r²SCAN+SOC single point with band energies (2 atoms, 6×6×6 k-mesh, with a search for the band edges over many further k-points): 15 s on 4 vCPUs (Intel Xeon).", "Together these used 25 vCPU-minutes."]}}